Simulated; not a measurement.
{"formula": "Ba3Al(BO3)3", "space_group": "R-3", "property": "point defect", "of": {"defect": "Si on B's site"}, "method": {"name": "HSE06 supercell at one k-point, with the atoms held where r²SCAN left them after a search in PBEsol, and corrected for its size", "program": "VASP 6.6.1, with our DFT code for the band gap and the permittivities, and pydefect 0.10.1 for the correction"}, "notes": ["Charges from +1 to −1 were calculated, in a supercell of 128 atoms whose images lie 12.6 Å apart. There, at one mean-value k-point, away from Γ, VASP relaxed eleven defect structures with PBEsol, and then, with r²SCAN, the best at each charge that the defect held. A relaxation stops, often at its first step in the second functional, once it is predicted to gain under 4 meV more in the first or 8 meV in the second, and that gain is counted. One that runs out of steps may have up to 50 meV left. The size correction (after Kumagai and Oba) uses a static permittivity of 10.1 to 10.5 by axis.", "Only the nearest neighbours are listed, so longer bonds may be left out.", "The remaining notes are on the crystal's structure and ground state.", "The gap in r²SCAN is typically 20 to 30% too narrow, by our tests."], "caution": "Some of these results are doubtful; see the notes after them.", "values": {"host_band_gap_eV": 6.34, "stable_charges": [1, -1], "transition_levels": [{"charges": "+1/-1", "above_valence_band_eV": 4.85, "below_conduction_band_eV": 1.49}]}, "structure": {"cell": {"a": 12.593, "c": 9.005}, "sites": [["Ba", "18f", 0.0377, 0.4717, 0.3012], ["Al", "3a", 0, 0, 0], ["Al", "3b", 0, 0, 0.5], ["B", "18f", 0.051, 0.173, 0.2333], ["O", "18f", 0.0153, 0.2562, 0.1935], ["O", "18f", 0.0268, 0.8914, 0.1315], ["O", "18f", 0.044, 0.1422, 0.3821]], "relaxed_in": "r²SCAN", "starting_structure": "a guess, made by putting other elements into another crystal's structure, and relaxing or resizing it with learned potentials"}, "ground_state": {"method": "r²SCAN", "program": "our DFT code", "energy_above_hull_meV_per_atom": 2, "magnetic_order": "none"}, "notes_on_the_results": {"notes": ["VASP then ran HSE06 on three of the defect's structures and on the perfect cell, with the atoms held. Those are the states that were stable in r²SCAN or might become so, and the hybrid hasn't tested any other charge. The valence-band top is the perfect cell's highest level, moved by r²SCAN's step from its k-point to the true top, and the gap of 6.3 eV is HSE06's by our DFT code.", "As the Fermi level rises through the gap, the defect's charge goes from +1 to −1. (+1/−1) lies 4.85 eV above the valence-band top and 1.49 eV below the conduction-band bottom. It takes more than one electron at once (negative U), and there the charge 0 lies 0.43 eV higher.", "Counting from the valence-band top, the study from r²SCAN's energies, in the same gap, has (+1/−1) at 4.86 eV.", "At a charge of +1, it has 4 O at 1.59 to 1.70 Å, where B had 3 O at 1.38 Å, and lies 0.5 Å off the site. At a charge of −1, it has 3 O at 1.64 to 1.69 Å, where B had 3 O at 1.38 Å, and lies 0.5 Å off the site.", "HSE06 often makes so wide a gap too narrow, by a few tenths of an eV or, in the widest, by over 2 eV, so levels may lie further from one edge or both than is given, and one just inside the true gap may be missed."], "on_the_method": {"known_error": "Twenty donors' levels were 0.13 eV from measured ones on average, but the eight deeper than 0.1 eV were 0.3 off and the worst 1.2."}}, "run_times": {"this_property": ["Our DFT code, r²SCAN single point (32 atoms, 3×3×3 k-mesh): 16 s on 4 vCPUs (AMD EPYC).", "Our DFT code, HSE06 single point with band energies (32 atoms, 3×3×3 k-mesh, bands at 1 k-point): 84 s on 16 vCPUs (AMD EPYC).", "Our DFT code, r²SCAN single point with band energies (32 atoms, 54 k-points, bands at 4 k-points): 10 s on 16 vCPUs (AMD EPYC).", "Our DFT code, r²SCAN DFPT Γ-point phonons, permittivity and Born charges with their ground state (32 atoms, 3×3×3 k-mesh, further k-points of its own for the field's response): 43 s on 16 vCPUs (AMD EPYC).", "pydefect, finite-size charge corrections, 13 runs: 2 to 4 s each on 4 vCPUs (AMD EPYC), summing to 37 s.", "Its runs, timed or not, include those on the perfect crystal, and the semilocal search for the defect's structures."]}}